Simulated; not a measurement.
{"formula": "BiOI", "space_group": "P4/nmm", "property": "a first look at the phonon spectrum and its stability", "method": {"name": "harmonic phonons in a learned potential, starting from the crystal as relaxed in r²SCAN+rVV10", "program": "the learned potential PET-OMAD", "settings": {"potential": "PET-OMAD"}, "run_in": "PET-OMAD", "by_quantity": ["standard entropy: PET-OMAD, harmonic, on a structure that the potential relaxed and DFT didn't, at 298 K", "heat capacity: PET-OMAD, harmonic, at constant volume, on a structure that the potential relaxed and DFT didn't, at 298 K", "highest phonon at Γ without LO–TO splitting: PET-OMAD, harmonic, on a structure that the potential relaxed and DFT didn't"], "in_general": "The potential, and not DFT, relaxes the crystal. Force constants come from moving each atom in a supercell. A potential has no electric fields or spins, so the LO–TO splitting is missing. In PET-MAD, 14 of 217 non-magnetic crystals known at room temperature have imaginary modes, and nine in ten of the stable ones' entropies lie within 8% of measured ones (CRC Handbook; Robie and Hemingway, 1995). The potential gives the forces, and no DFT is run. Our own scripts relax the crystal, and find the force constants and frequencies at the calculated wavevectors. phonopy interpolates, and the scripts sum over its modes.", "caveats": ["The potential has no electric fields, so a polar insulator's LO–TO splitting is missing, and the top of its spectrum may be too low. PET-OMAD learned no dispersion forces, so the low modes that move whole layers, chains or molecules are unsure."]}, "notes": ["Harmonic phonons in the learned potential PET-OMAD, which learned PBEsol, from moving each atom in a supercell at least 15 Å across. The potential itself relaxed the crystal, to 24.64 Å³ per atom, and every value here is for that structure, which DFT didn't relax. The potential has no electric fields, so a polar insulator's LO–TO splitting is missing, and the top of its spectrum may be too low. PET-OMAD learned no dispersion forces, so the low modes that move whole layers, chains or molecules are unsure.", "Dispersion: every mode's frequency in cm⁻¹ along three lines from Γ, in the reciprocal axes of the conventional cell, up to the wave that doubles the primitive cell. A point with * is interpolated."], "values": {"has_no_imaginary_phonon_by_a_learned_potential": true, "lowest_optical_phonon_at_Γ_(negative_if_imaginary)_by_a_learned_potential_in_cm⁻¹": 51, "highest_phonon_at_Γ_without_the_LO_shift_by_a_learned_potential_in_cm⁻¹": 425, "lowest_phonon_among_the_waves_that_double_the_cell_(negative_if_imaginary)_by_a_learned_potential_in_cm⁻¹": 11, "most_imaginary_phonon_(negative_or_0_if_there_is_none)_by_a_learned_potential_in_cm⁻¹": 0, "top_of_the_phonon_spectrum_by_a_learned_potential_in_cm⁻¹": 478, "mean_phonon_frequency_by_a_learned_potential_in_cm⁻¹": 167, "ratio_of_the_lowest_phonon_gap's_upper_edge_to_its_lower_(1_if_there_is_no_gap)_by_a_learned_potential": 1.49, "zero-point_energy_by_a_learned_potential_in_meV_per_atom": 31.1, "vibrational_entropy_at_298_K_by_a_learned_potential_in_J/(K·mol_of_atoms)": 39.1, "harmonic_heat_capacity_at_298_K_by_a_learned_potential_in_J/(K·mol_of_atoms)": 23.0}, "structure": {"origin_choice": 2, "cell": {"a": 3.99, "c": 9.239}, "sites": [["Bi", "2c", 0.25, 0.25, 0.1319], ["O", "2a", 0.75, 0.25, 0], ["I", "2c", 0.25, 0.25, 0.6689]], "relaxed_in": "r²SCAN+rVV10", "starting_structure": "a measured one from the Crystallography Open Database"}, "notes_on_the_results": {"notes": ["Stability: no mode is imaginary at the wavevectors that were calculated, and the interpolation finds none between them, though it can miss a weak instability to a uniform strain.", "At Γ the optical modes are at 51 (×2), 57 (×2), 66 (×2), 88, 95, 147, 251 (×2), 350, 384 (×2) and 425 cm⁻¹. The whole spectrum's top is 478 cm⁻¹.", "On the zone's boundary, where a wave doubles the cell, the lowest mode at each point is 11 cm⁻¹ at Z, 57 cm⁻¹ at R, 57 cm⁻¹ at X, 68 cm⁻¹ at M and 68 cm⁻¹ at A. The softest has 68% of its kinetic energy on Bi and 27% on I, and moves the atoms mostly perpendicular to c.", "Branches, with each element's share of their kinetic energy: 12 from 0 to 148 cm⁻¹ (50% I, 49% Bi); 6 from 220 to 478 cm⁻¹ (98% O). The gap between them is 72 cm⁻¹ wide, and the frequency of its upper edge is 1.49 times that of its lower edge.", "The mean frequency is 167 cm⁻¹. By element it is 89 for Bi, 338 for O and 74 for I. At 298 K the root-mean-square displacement along one axis, averaged over all directions, is 0.116 Å for Bi, 0.114 Å for O and 0.131 Å for I.", "The zero-point energy is 31.1 meV per atom, and the vibrational free energy, with it, is −37 meV per atom at 298 K, −188 at 600 K and −448 at 1000 K. At 298 K the entropy is 39.1 and the heat capacity at constant volume 23.0 J/(K·mol of atoms), which is 92% of 3R. These leave out anharmonicity, thermal expansion and any part of the electrons or spins.", "Along (ζ, 0, 0), ζ = 0: 0 (×3), 51 (×2), 57 (×2), 66 (×2), 88, 95, 147, 251 (×2), 350, 384 (×2), 425; ζ = 1/8*: 12, 22, 35, 52, 57, 64, 65, 73, 75, 93, 99, 143, 260, 306, 347, 381, 381, 419; ζ = 1/4: 30, 40, 54, 59, 60, 64, 73, 76, 77, 103, 115, 135, 283, 340, 359, 372, 382, 407; ζ = 3/8*: 46, 51, 58, 61, 61, 67, 75, 79, 82, 95, 128, 135, 311, 335, 339, 358, 379, 392; ζ = 1/2: 58 (×2), 60 (×2), 62 (×2), 78 (×2), 84 (×2), 139 (×2), 334 (×2), 337 (×2), 369 (×2).", "Along (ζ, ζ, 0), ζ = 0: as above; ζ = 1/8*: 17, 27, 49, 63, 64, 66, 67, 72, 85, 96, 98, 140, 266, 334, 342, 374, 376, 417; ζ = 1/4: 45, 48, 66, 68, 71, 72, 74, 75, 96, 96, 111, 139, 233, 329, 337, 339, 399, 416; ζ = 3/8*: 56, 66, 72, 72, 77, 79, 80, 81, 88 (×2), 137, 145, 225, 287, 302, 303, 417, 423; ζ = 1/2: 68 (×2), 78 (×2), 80 (×2), 83 (×2), 86 (×2), 148 (×2), 247 (×2), 284 (×2), 428 (×2).", "Along (0, 0, ζ), ζ = 0: as above; ζ = 1/8*: 4 (×2), 6, 51 (×2), 57 (×2), 66 (×2), 84, 100, 146, 251 (×2), 350, 384 (×2), 434; ζ = 1/4*: 8 (×2), 10, 51 (×2), 57 (×2), 66 (×2), 81, 106, 145, 251 (×2), 350, 384 (×2), 453; ζ = 3/8*: 10 (×2), 14, 51 (×2), 57 (×2), 66 (×2), 79, 110, 145, 251 (×2), 350, 384 (×2), 471; ζ = 1/2: 11 (×2), 15, 51 (×2), 57 (×2), 66 (×2), 78, 112, 145, 251 (×2), 350, 384 (×2), 478."]}, "run_times": {"this_calculation": ["The learned potential PET-OMAD, relaxation, and finite-displacement phonons in a supercell (192 atoms, 36 displacements): 22 s on 4 vCPUs (Intel Xeon).", "phonopy, phonon spectrum and thermal properties from given force constants (6 atoms): 1 s on 4 vCPUs (Intel Xeon).", "phonopy, phonon dispersion from given force constants (6 atoms): 1 s on 4 vCPUs (Intel Xeon).", "Together these used 96 vCPU-seconds."]}}